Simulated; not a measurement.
{"fragment": "Cl", "formula": "Cl", "covered_by": "O*, 9 in the cell, or 7.8 a nm²", "face": "NiSi₂(111)", "about": "Part of a network of reactions for the thermal atomic layer deposition of NiSi2 on itself. The slab was cut from the crystal at rev-vdW-DF2's lattice (a = 5.437 Å), and is 10.9 Å thick, with its lowest 50% of atoms held and Si outermost. In rev-vdW-DF2 it had the lowest surface energy of 18 endings of 9 low-index faces that aren't polar, each in its smallest cell, at chemical potentials midway between those of the film's equilibria with its two neighbouring solids. In rev-vdW-DF2's tests of this slab with Cl, CO and an adatom, a finer k-mesh than the energies' moved an energy of adsorption by up to 0.02 eV (2.5%), a wider cell (where the site was the same) by 0.009 eV (1.1%), and more held layers by 0.01 eV (1.2%), where the percentages are of those energies' mean size.", "method": "Plane-wave PAW DFT in our DFT code. rev-vdW-DF2 made the structures and vibrations, from starts that learned potentials proposed, and r²SCAN+rVV10, optB88-vdW and RPBE are single points on those structures. optB88-vdW is close kin to rev-vdW-DF2, so their agreement shows little. RPBE has no dispersion, so it binds large fragments too weakly, to the slab and to each other. A star marks what is adsorbed. Energies are electronic, with no zero-point energy unless they say so. PET-MAD ran with D3 dispersion. The slab is Ni36Si72, with its lowest 54 atoms held, in a cell of 1.15 nm² by 25 Å, with a dipole correction. Its k-mesh is 2×2 shifted for structures and 3×3 shifted for energies, which are extrapolated from a Gaussian smearing of 0.2 eV. Each energy had a search for lower electronic states. rev-vdW-DF2's also tested for a magnet, and the other methods have spin only where it found one. In a bond or a structure the slab's atoms are marked (s) and the layer's (l), and z is from the slab's highest atom under the layer alone. Atoms count as bonded within 1.22 times the sum of their covalent radii plus 0.1 Å, and hollows of different stacking aren't told apart. Wavenumbers are with the slab held still, so by the reduced mass the stretch of a bond to one of its atoms is too low, by up to about half where that atom is much the lighter. The layer is held still too, so the stretch of a heavy atom's bond to one of its light atoms can be several times too low. The layer's copies are spectators, and whatever the equation names is added to them. Every structure has that same count, which stay whole on the slab but are arranged anew, and its energy is taken against the layer alone, as its own search arranged it, which needn't be the lowest way. What is added can squeeze the spectators into the rest of a small cell, which can cost more than on a wide face at this coverage. Only a metal atom that is added, bare or in a complex, may bond to spectators, and not if one of its ligands is their like. Any other bond to one counts as another species, and so as another step. Whether such a layer would form, or last at a process's temperature, isn't tested here.", "the_layer_alone_in_rev-vdW-DF2": {"copies_by_their_bonds": {"O to 1 Ni and 1 Si": 5, "O to 2 Si": 3, "O to 1 Ni and 2 Si": 1}, "copies_under_a_slab_atom": 1, "it_rebuilds_the_face": "It moves atoms of the slab by up to about 1.8 Å."}, "known_errors": ["Against 9 binding energies of H, O and small molecules on Ru, Rh and Ir, derived from measurements, the mean absolute error was 0.33 eV (29% of the mean size) in rev-vdW-DF2, 0.49 (43%) in r²SCAN+rVV10, 0.33 (29%) in optB88-vdW and 0.29 (25%) in RPBE. In rev-vdW-DF2, all of them were too strong. RPBE's error is mostly that of NH₃ and two alkanes, which it binds too weakly or not at all. In rev-vdW-DF2, 7 differences between them of over 0.2 eV (0.61 on average) were 25% off, and 100% had the right sign. So rev-vdW-DF2 missed our pass mark (0.2 eV and 25%, with differences under 50% off and 85% right in sign). Trends between faces are barely tested. No measured case had a halogen, a precursor or a large ligand, or was on Mo or a compound.", "That check is of clean faces. Among spectators only two values were checked, water's binding among O on Ru and CO's barrier to burning among O on Rh (with 0.44 of a layer, against the measured 0.5), and the mean absolute error was 0.18 eV (20% of the mean size) in rev-vdW-DF2, 0.33 (37%) in r²SCAN+rVV10, 0.18 (21%) in optB88-vdW and 0.27 (30%) in RPBE. These are too few for a pass.", "A lower arrangement may exist. A fragment that is no step's reactant has seldom had such a start.", "Of 161 random states and tops on covered faces, a search twice as long from another seed found one lower by over 0.1 eV for 29 (18%), by 1.12 eV at most, and only a higher one for 25. It found one for 1 of the 2 that had none.", "In 14 random cases with no spin in the narrower cells, VASP's r²SCAN+rVV10 gave the saddles' heights over their two ends within 0.008 eV of this program's on average (1.0% of their mean size), and 0.04 eV at worst."], "search": "The learned potential PET-MAD relaxed 121 starts, and then 64 changes to the lowest. Some were set aside, as one of the slab's atoms left its site (18 starts). Another learned potential relaxed the lowest again. DFT relaxed 4 of the proposed structures.", "reaction": "Cl(g) → Cl*", "its_energy_eV": {"covered": {"r²SCAN+rVV10": -3.48, "RPBE": -2.84, "signs": "agree"}, "clean": {"rev-vdW-DF2": -3.57, "r²SCAN+rVV10": -3.67, "optB88-vdW": -3.57, "RPBE": -3.21}}, "rise_from_the_clean_face_eV": {"r²SCAN+rVV10": 0.19, "RPBE": 0.37, "signs": "agree"}, "in_rev-vdW-DF2": {"bonded": "Cl to 1 Si", "bonded_on_the_clean_face": "Cl to 1 Si", "bonds_to_the_slab_Å": {"Cl1–Si(s)": [2.08]}, "bader_charge_e": -0.68, "work_function_eV": {"the_layer_alone": 5.95, "with_it": 5.98}, "to_the_nearest_spectators_Å": ["Cl1–O(l) 3.29", "Cl1–O(l) 3.34", "Cl1–O(l) 3.46"], "structure_Å": "Cl1 0.00 0.00 0.89; Si(s) 0.13 0.27 -1.16; O(l) 0.27 3.26 0.60; O(l) 0.23 -3.28 0.36; O(l) 2.77 2.08 0.93"}, "doubts": ["Some of these results are doubtful; see the notes after them."], "notes_on_the_results": {"doubts": ["Cl*, with the layer, moves an atom of the slab by about 1.73 Å, so it doesn't simply lie on the face as that was cut.", "In rev-vdW-DF2 3 of 4 starts of Cl* didn't stay as they were. The lowest of those moved an atom of the surface by 2.7 Å, 0.46 eV below the given state, which may be short-lived."]}, "run_times": ["a search for a fragment's layers with the learned potential PET-MAD (126 atoms): 10,019 s on 16 vCPUs (AMD EPYC).", "anneals by molecular dynamics, and relaxations with a learned potential, and not DFT (117 atoms): 36 s on one shared H100.", "relaxations with a learned potential, and not DFT, 2 runs (117 to 118 atoms): 1 to 3 s each on one shared H100.", "rev-vdW-DF2 relaxation of a slab in our DFT code, 9 runs (117 to 118 atoms): 93 to 296 s each on 16 vCPUs (AMD EPYC, Intel Xeon).", "rev-vdW-DF2 single point on a slab in our DFT code, with a search for lower electronic states, 6 runs (117 to 118 atoms): 33 to 589 s each on 16 vCPUs (AMD EPYC, Intel Xeon).", "a search for a fragment's poses with the learned potential PET-MAD (109 atoms): 105 s on 16 vCPUs (AMD EPYC).", "a search for a fragment's poses among spectators with the learned potential PET-MAD (118 atoms): 1,289 s on 16 vCPUs (Intel Xeon).", "r²SCAN+rVV10 single point on a slab in our DFT code, with a search for lower electronic states, 3 runs (117 to 118 atoms): 152 to 207 s each on 16 vCPUs (AMD EPYC, Intel Xeon).", "optB88-vdW single point on a slab in our DFT code, with a search for lower electronic states, 3 runs (117 to 118 atoms): 54 to 92 s each on 16 vCPUs (AMD EPYC, Intel Xeon).", "RPBE single point on a slab in our DFT code, with a search for lower electronic states, 3 runs (117 to 118 atoms): 41 to 100 s each on 16 vCPUs (AMD EPYC, Intel Xeon).", "rev-vdW-DF2 force constants of an adsorbate by finite differences in our DFT code (118 atoms): 146 s on 16 vCPUs (AMD EPYC)."]}